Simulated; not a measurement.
{"formula": "ScZrAu4", "space_group": "P4/mmm", "property": "optical response and colour of a metal", "method": {"name": "r²SCAN", "program": "dft", "known_error": "In our tests on 21 metals, its reflectance near 633 nm missed the measured one by 4 percentage points in the median, but by 19 to 28 in copper, TiN and AuAl₂, and in an earlier test by 38 in VN."}, "notes": ["The spectrum is that of independent particles, without local fields or spin–orbit coupling. The free electrons' damping isn't calculated, but taken as 0.1 eV. The transitions between bands are smeared by 0.1 eV, and their lifetimes, which would smooth peaks and dips, are left out.", "A reflectance is a flat surface's at normal incidence, and the colour is that of its mirror reflection in daylight. They and ε are means over polarisations. The film is free-standing and has that mean ε, and the sunlight is AM1.5G. The sphere is far smaller than the wavelength, and a value for a range is a mean over photon energy.", "r²SCAN puts the filled d bands of Au too high, so any transitions from them begin too low, in a true metal by some tenths of an eV.", "The lowest plasmon is taken as the first energy at which ε₁ rises through zero with an ε₂ under 2, or under 5 if that zero is sharp. The strongest peak of energy loss can lie far higher. Over 8 eV ε₁ often grazes zero, so the plasmon can be many eV wide, and another zero could have counted. Its energy hasn't been tested against measurement."], "structure": {"cell": {"a": 3.565, "c": 8.744}, "sites": [["Sc", "1a", 0, 0, 0], ["Zr", "1d", 0.5, 0.5, 0.5], ["Au", "2g", 0, 0, 0.3331], ["Au", "2h", 0.5, 0.5, 0.1639]], "relaxed_in": "r²SCAN", "starting_structure": "a calculated one from the Open Quantum Materials Database"}, "values": {"unscreened_plasma_energy_of_free_electrons_eV": 3.42, "least_unscreened_plasma_energy_over_polarisations_eV": 1.81, "polarisation_of_plasmon_and_onset": "across c", "lowest_plasmon_eV": 11.71, "interband_onset_eV": null, "reflectance_percent": {"450 nm": 50, "550 nm": 50, "633 nm": 49, "650 nm": 49}, "permittivity_at_633_nm": {"ε1": 12, "ε2": 21}, "interband_ε2": {"0.5 eV": 13, "0.75 eV": 12, "1 eV": 20, "1.25 eV": 18, "1.5 eV": 18, "2 eV": 22, "3 eV": 11, "5 eV": 13}, "colour_CIELAB": {"L*": 76, "a*": -1, "b*": 0, "C*": 1}, "sunlight_absorbed_by_an_opaque_piece_percent": 51, "daylight_through_a_10_nm_film_percent": 20, "width_of_hyperbolic_range_eV": 0.0, "absorption_of_a_small_sphere_in_water_um2_per_um3": {"400 to 700 nm": 13, "700 to 1350 nm": 4.6}, "mean_interband_ε2_from_800_to_2500_nm": 16}, "ground_state": {"method": "r²SCAN", "program": "dft", "energy_above_hull_meV_per_atom": 0, "magnetic_order": "none"}, "notes_on_the_results": {"notes": ["The free electrons' plasma energy is 3.42 eV (4.0 across c and 1.8 along c). The plasmon is given for light polarised across c, where the crystal conducts best. That polarisation's ε₁ first rises through zero at 0.76 eV, but with an ε₂ of 14 that is too damped to count as a plasmon. The lowest zero that is sharp, or has little loss, is the plasmon at 11.71 eV.", "Up to 8 eV, the mean ε₂ of the transitions between bands has local peaks of 23 at 2.1 eV and 14 at 5.2 eV. For light polarised across c, the ε₂ of the transitions between bands is already over 1 at 0.3 eV, the lowest energy that is looked at, so no onset is given. A clear window, in which it stays under 1 just above the plasmon, is looked for only where the plasmon lies under 5 eV.", "At 633 nm, depending on the polarisation, it reflects 47% across c and 53% along c, a contrast of 6 points.", "Between 0.5 and 5 eV, a small sphere of it in water absorbs with its most prominent peak at 3.24 eV, where its cross-section for each volume is 29 μm² per μm³ and ε is −2.0 + 6.3i for the polarisation that absorbs most. The sphere's plasmon needs ε₁ near −3.5 and a small ε₂.", "From 2.50 eV to 3.34 eV, ε₁ is negative for one polarisation and positive for another, and that is the widest of several such stretches. But to count as hyperbolic it has to be larger in size than ε₂ in both, and no such range is 0.05 eV wide. Within that stretch it comes nearest at 3.14 eV, where ε is 5.6 + 11i across c and −4.0 + 7.7i along c."]}, "run_times": {"this_property": ["r²SCAN single point with independent-particle optics (6 atoms, 576 k-points, 93 bands, k·p interpolation between the k-points): 51 s on 4 vCPUs (AMD EPYC)."]}}